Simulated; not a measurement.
{"formula": "Na3Pu3TeS8", "space_group": "R-3m", "property": "refractive index and optical absorption", "method": {"name": "r²SCAN by independent particles, moved to HSE06's gap, without excitons, local fields, phonons or spin–orbit coupling", "program": "dft", "known_error": "We have no test on magnets, and in our tests on 54 other crystals with direct gaps over 1.2 eV, it missed the refractive index measured below the gap by 3% on average."}, "notes": ["Spin–orbit coupling, which is left out, splits a partly filled f shell, and may change the gap and this spectrum markedly.", "The onsets share the error of HSE06's gap. We have no test on such magnets, and in our tests on four magnetic dioxides of actinides HSE06 missed the measured gap by 0.3 eV on average.", "Coordinates of k are in the reciprocal axes of the conventional cell.", "The remaining notes are on the crystal's structure and ground state.", "A partly filled 5f shell has several states in r²SCAN, and a calculation can end in one that is up to 0.1 eV per atom above the lowest, with another gap and another ranking of the magnetic orders.", "r²SCAN puts the filled 5f levels of plutonium too high and the empty ones too low, so the real gap may be much wider than r²SCAN's.", "With spin–orbit coupling a gap in r²SCAN is usually too narrow, so it needn't be nearer the real one than the gap without.", "r²SCAN can choose the wrong magnetic order, or give one to a crystal that really has none."], "caution": "Some of these results are doubtful; see the notes after them.", "structure": {"cell": {"a": 8.118, "c": 19.798}, "sites": [["Na", "9d", 0.5, 0, 0.5], ["Pu", "9e", 0.5, 0, 0], ["Te", "3a", 0, 0, 0], ["S", "6c", 0, 0, 0.2562], ["S", "18h", 0.1593, 0.8407, 0.0742]], "relaxed_in": "r²SCAN", "starting_structure": "a calculated one from the Alexandria database"}, "values": {"refractive_index_at_long_wavelengths": 2.47, "electronic_permittivity": 6.15, "refractive_index_at_589_nm": 2.78, "refractive_index_at_589_nm_by_polarisation": {"across c": 2.99, "along c": 2.34}, "birefringence_at_long_wavelengths": 0.375, "birefringence_at_589_nm": 0.648, "abbe_number": null, "onset_of_direct_absorption_at_1_per_μm_eV": 2.23, "onset_above_band_gap_eV": 0.21, "onset_of_direct_absorption_at_10_per_μm_eV": 3.01, "direct_absorption_at_589_nm_per_μm": 0, "efficiency_of_an_ideal_solar_cell_0.5_μm_thick_by_direct_absorption_percent": 15.8}, "ground_state": {"method": "r²SCAN", "program": "dft", "energy_above_hull_meV_per_atom": 30, "magnetic_order": "ferromagnetic", "kind_of_order_is_decided_in_this_method": false}, "notes_on_the_results": {"notes": ["Every transition is moved up by 1.45 eV, which makes the least direct gap 2.23 eV, as in HSE06. The band gap in HSE06 is 2.01 eV, and without phonons nothing is absorbed between the two.", "The transition across r²SCAN's least direct gap, at a point near k = (0.36, 0, 0.36), is forbidden or nearly so: its Kane energy 2|p|²/m is under 0.01 eV. The first transition at that point whose mean Kane energy is 1 eV or more lies 1.93 eV higher.", "Some polarisation reaches 1 per μm at 2.23 eV, and at 2.38 eV all of them do, a spread of 0.16 eV. By axis, it is first reached at 2.23 eV across c and 2.38 eV along c.", "Up to 9 eV, the mean ε₂, smoothed by 0.1 eV, has peaks of 1.4 at 2.4 eV, 4.7 at 3.2 eV, 5.9 at 4.6 eV and 8.2 at 5.9 eV.", "The mean index rises by 0.1022 from 656 to 486 nm, for an Abbe number of 17.4, which doesn't count, since the crystal absorbs at or near those wavelengths.", "The mean indices, the absorption, its onsets and the efficiency are from n and k averaged over the three principal polarisations, whose permittivities are the eigenvalues of the complex tensor. The electronic permittivity is the mean of those eigenvalues in the static limit, and so needn't be the mean index squared.", "Sunlight (AM1.5G) offers 14.3 mA/cm² above the band gap of 2.01 eV, of which a film 500 nm thick on a mirror, with no reflection at its front, absorbs 10.1 by direct transitions. With only the radiative loss of a perfect absorber with that gap, a film's efficiency would be 15.8%. That is as uncertain as the absorption near the edge.", "The shift exceeds the gap that it corrects, so the strength of the absorption near the edge is uncertain. Where that absorption is strong, the index is uncertain too, even at long wavelengths. In a magnet one shift for all transitions is crude, and those within an ion's own shell, which colour many such crystals, are missing. With Pu, spin–orbit coupling could lower the edge by anything from almost nothing to about 1.2 eV, and no value from this spectrum is corrected for that. If p, d or f levels of Pu and Te form a band edge, spin–orbit coupling mixes them, which can brighten a weak or forbidden transition, though not one that parity forbids, and can shrink the spread between polarisations. r²SCAN misplaces the f levels of Pu, so the transitions from or to them are unreliable.", "The remaining notes are on the crystal's structure and ground state.", "The ground state's moments on plutonium are the spins alone, without the orbital moments that spin–orbit coupling brings. The real moments on plutonium, and their order, may be quite different, or they may vanish.", "The magnetic order is undecided, since the lowest states are too close to rank with confidence."]}, "run_times": {"this_property": ["HSE06 single point with band energies, 2 runs (15 atoms, 3×3×3 k-mesh, bands at 7 k-points, spin-polarised): 3.4 to 3.5 min each on 16 vCPUs (AMD EPYC).", "PBEsol+U single point, 2 runs (15 atoms, 9 k-points, spin-polarised): 6 to 11 s each on 4 vCPUs (AMD EPYC).", "PBEsol+U search for the lowest filling of the orbitals (15 atoms, 9 k-points, spin-polarised, light settings): 33 s on 4 vCPUs (AMD EPYC).", "r²SCAN single point with independent-particle optics, 2 runs (15 atoms, 128 k-points, spin-polarised): 23 s (1 k-point for the optics, 59 empty bands) and 6.4 min (105 empty bands, k·p interpolation between the k-points) on 16 vCPUs (AMD EPYC).", "Together these used 3.7 vCPU-hours."]}}